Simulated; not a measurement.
{"formula": "FeUCl6", "space_group": "C2/m", "property": "effective masses", "method": {"name": "r²SCAN+U+rVV10 without spin–orbit coupling or phonons, as the bare bands' conductivity masses, averaged over each edge's carriers at 300 K", "program": "The DFT code and BoltzTraP2 26.3.1"}, "notes": ["A carrier's mass is the harmonic mean over directions.", "The distance to the next band is the least at one k-point, among the states within 0.1 eV of the edge.", "A density-of-states mass is that of one band with both spins which would hold as many carriers.", "The moments are held in their order, which a real crystal may have lost at 300 K. Another order, even of nearly the same energy, can halve or double a heavy mass.", "Values are capped at 50 mₑ. A heavier mass is only rough, and the interpolation's noise can make it far too light.", "These masses can depend strongly on the U, and with the same U two codes differed by a quarter in one of our tests. Real carriers in such a crystal may hop as small polarons, which are left out.", "In reality an actinide's 5f bands are much changed by spin–orbit coupling and by correlation, which are left out, so the figures for any edge that is made of them are only a rough guide.", "Coordinates of k are in the reciprocal axes of the conventional cell.", "The remaining notes are on the crystal's structure and ground state.", "A partly filled 5f shell has several states in r²SCAN, and a calculation can end in one that is up to 0.1 eV per atom above the lowest, with another gap and another ranking of the magnetic orders. In our tests against measurement, r²SCAN bound uranium's fluorides and chlorides too strongly, by 0.06 to 0.24 eV per atom, and most at its highest valences.", "The ground state's moments on uranium are the spins alone, without the orbital moments that spin–orbit coupling brings. The real moments on uranium, and their order, may be quite different, or they may vanish.", "r²SCAN puts the filled 5f levels of uranium too high and the empty ones too low, so the real gap may be much wider than r²SCAN's, as it was by 1.5 to 2 eV in our tests of three dioxides.", "r²SCAN+U+rVV10 can choose the wrong magnetic order, or give one to a crystal that really has none."], "caution": "Some of these results are doubtful; see the notes after them.", "structure": {"cell": {"a": 6.29, "b": 11.017, "c": 6.304, "beta": 108.02}, "sites": [["Fe", "2a", 0, 0, 0], ["U", "2d", 0, 0.5, 0.5], ["Cl", "4i", 0.2412, 0, 0.7614], ["Cl", "8j", 0.2383, 0.1609, 0.2406]], "relaxed_in": "r²SCAN+U+rVV10 (U = 2.5 eV on Fe)", "starting_structure": "a calculated one from the Alexandria database"}, "values": {"electron_mass_mₑ": 16, "electron_masses_by_direction_mₑ": {"at 16° from [10−1]": 13, "along b": 16, "at 16° from [101]": 21}, "electron_mass_within_layers_mₑ": 16, "electron_density_of_states_mass_mₑ": 6.7, "effective_density_of_conduction_states_at_300_K_per_cm3": 4.3e+20, "conduction_bottom_at": "zone-boundary point k = (0, 0, 0.5)", "distance_to_the_next_conduction_band_of_its_spin_eV": 0.32, "distance_to_the_conduction_bottom_of_the_other_spin_eV": 0.91, "hole_mass_mₑ": 23, "hole_masses_by_direction_mₑ": {"at 15° from [10−1]": 9.6, "at 15° from [101]": 42, "along b": "over 50"}, "hole_mass_within_layers_mₑ": 16, "hole_density_of_states_mass_mₑ": 13, "effective_density_of_valence_states_at_300_K_per_cm3": 1.2e+21, "valence_top_at": "zone-boundary point k = (0.5, 0.5, −0.5)", "distance_to_the_next_valence_band_of_its_spin_eV": 0.0, "distance_to_the_valence_top_of_the_other_spin_eV": 1.38}, "ground_state": {"method": "r²SCAN+U+rVV10", "program": "dft", "energy_above_hull_meV_per_atom": 56, "magnetic_order": "ferrimagnetic", "kind_of_order_is_decided_in_this_method": false}, "notes_on_the_results": {"notes": ["Holes, whose edge lies at the zone-boundary point k = (0.5, 0.5, −0.5): 9.63 mₑ at 15° from [10−1], 42.1 at 15° from [101] and 180 along b, with a harmonic mean of 22.5. Within the layers the mass runs from 9.63 mₑ at 15° from [10−1] to 42.1 at 15° from [101], with a harmonic mean of 15.7. Their density-of-states mass, that of one band with both spins which would hold as many carriers as all their valleys do, is 13.1 mₑ. At the edge's own wavevector, the next band of its spin lies 0.06 eV lower. Among the states within 0.1 eV of the edge, that vertical distance falls to zero. The other spin's edge lies about 1.38 eV lower.", "HSE06 puts the valence top at zone-boundary point k = (0, 0, 0.5), so the holes' masses may differ from these.", "The gap of these bands, 0.97 eV, is well under HSE06's, 3.13, so their edges may be other states than the real ones, or have other shapes.", "The remaining notes are on the crystal's structure and ground state.", "The magnetic order is undecided, since the lowest states are too close to rank with confidence."], "on_the_method": {"known_error": "We have no test on magnets or on bands as narrow as its electrons' and holes', whose masses depend strongly on the functional and the U, and whose real carriers often hop as small polarons."}}, "run_times": {"this_property": ["r²SCAN+U+rVV10 single point with band energies, 4 runs (8 atoms, 200 k-points, spin-polarised): from 2.2 min to 2.9 min (both of those: bands at 320 k-points) on 16 vCPUs (Intel Xeon), summing to 10 min.", "BoltzTraP2, band interpolation and Boltzmann transport (8 atoms, 5 bands, 183 irreducible k-points): 5 s on 4 vCPUs (AMD EPYC).", "Together these used 2.7 vCPU-hours."]}}